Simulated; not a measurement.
{"formula": "Ca2MnB10", "space_group": "Pbam", "property": "orbital make-up of the electronic states", "method": {"name": "r²SCAN, with Löwdin's projections of the states", "program": "our DFT code", "known_error": "In our tests on 61 crystals, our DFT code and VASP agreed within 0.05 eV on a centre and 1 point on a share nine times in ten, but another choice of orbitals often changes a share by 10 to 60% of itself, and typically moves a centre by 0.1 eV, or by 0.3 for an early metal's d and 0.7 for a metal's p."}, "notes": ["Our DFT code projects the states on free atoms' orbitals, made orthogonal by Löwdin's method, and our own script averages over energy, so counts and shares are approximate.", "A shell's centre is the mean energy of the middle 80% of its filled states, over all its element's atoms, and its marks are the means around their 10% and 90% points. Its count includes its share of the bonds, so a formally empty shell has one too.", "Energies are from the Fermi level, and states are counted down to −12 eV, or −17 for B 2p. A shell may have gaps between its marks, so its centre is a mean and needn't be a level. Weight in a distant band can pull a mark far out, and the centre too.", "Densities of states are of both spins, and are converged to about 5%, except beside narrow peaks and in dips. Those at the Fermi level are averaged over about 0.1 eV, so beside a steep edge they take in its tail.", "The rest of the states lies in shells that aren't named, such as most elements' outer s, or in no orbital, as between the atoms. Most metals' empty p shells aren't projected on, so their neighbours' counts and shares take in part of that weight.", "The empty d shell of Ca is projected on for the shares, and not for the counts.", "The d shell of Ca is wide enough to take in part of the neighbours' states, so its weight at the Fermi level can be too high.", "The remaining notes are on the crystal's structure and ground state.", "r²SCAN can give a metal moments that are too large, or that the real one lacks, and can choose the wrong order."], "values": {"filled_shells": {"Mn 3d": {"electrons_per_atom": 5.5, "centre_eV": -3.16, "lower_mark_eV": -5.3, "upper_mark_eV": -1.7}, "B 2p": {"electrons_per_atom": 2.6, "centre_eV": -4.43, "lower_mark_eV": -10.1, "upper_mark_eV": -1.3}}, "states_at_the_fermi_level_per_eV_per_atom": 0.048, "mean_states_per_eV_per_atom_in_ranges_from_the_fermi_level": {"−1.5 to 0 eV": 0.2, "−0.3 to 0 eV": 0.034, "0 to 0.3 eV": 0.079, "0 to 1.5 eV": 0.21}, "shares_at_the_fermi_level_percent": {"B 2p": 64, "Mn 3d": 21, "Ca 3d": 9, "the rest": 6}, "states_at_the_fermi_level_per_eV_per_atom_of_its_element": {"Ca 3d": 0.028, "Mn 3d": 0.13, "B 2p": 0.04}}, "structure": {"cell": {"a": 5.675, "b": 11.322, "c": 4.181}, "sites": [["Ca", "4g", 0.1865, 0.3596, 0], ["Mn", "2b", 0, 0, 0.5], ["B", "4h", 0.0399, 0.189, 0.5], ["B", "4h", 0.1227, 0.5432, 0.5], ["B", "4h", 0.154, 0.6981, 0.5], ["B", "8i", 0.2084, 0.1161, 0.2009]], "relaxed_in": "r²SCAN", "starting_structure": "a calculated one from the Alexandria database"}, "ground_state": {"method": "r²SCAN", "program": "our DFT code", "energy_above_hull_meV_per_atom": 58, "magnetic_order": "antiferromagnetic"}, "notes_on_the_results": {"notes": ["Within 1.5 eV of the Fermi level the density of states, per eV and atom and averaged over about 0.1 eV, is highest (0.41) at +1.25 eV. Within 1.5 eV of the Fermi level it is lowest (0.033) at −0.10 eV."]}, "run_times": {"this_property": ["Our DFT code, r²SCAN single point with density of states, 2 runs (26 atoms, 216 k-points, 1,152-point k-mesh for the density of states, spin-polarised): 2.1 to 4.7 min each on 16 vCPUs.", "Of these, the runs added for the analysis of the shells (methods run: r²SCAN) used 75 vCPU-minutes.", "Of these, the runs added for the analysis of the Fermi level (methods run: r²SCAN) used 34 vCPU-minutes.", "A calculation may also rest on runs that weren't added for it."]}}